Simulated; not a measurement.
{"formula": "Hf2Te3", "space_group": "R-3", "property": "pair of antisites", "of": {"defect": "Hf and Te on each other's sites", "ends_as": "another defect, in which an exchanged atom lies far from the site that it was given", "charge": 0}, "method": {"name": "r²SCAN+rVV10 supercell, relaxed in a fixed cell", "program": "dft", "known_error": "It wasn't checked against measurement; in our tests larger cells changed it by up to 0.52 eV, and may change it by more where the two atoms aren't neighbours or leave their sites."}, "notes": ["Two nearby atoms of unlike elements, from among Hf and Te, were exchanged in a supercell of 50 atoms that repeats every 10.4 Å, and all atoms were relaxed in the fixed cell.", "An element's sites are numbered in the order in which the structure lists them.", "The values leave out spin–orbit coupling."], "values": {"energy_to_exchange_two_nearby_atoms_eV": 5.29}, "structure": {"cell": {"a": 6.965, "c": 19.687}, "sites": [["Hf", "3a", 0, 0, 0], ["Hf", "3b", 0, 0, 0.5], ["Hf", "6c", 0, 0, 0.1605], ["Te", "18f", 0.0022, 0.3486, 0.9213]], "relaxed_in": "r²SCAN+rVV10", "starting_structure": "a calculated one from the Materials Project"}, "ground_state": {"method": "r²SCAN+rVV10", "program": "dft", "energy_above_hull_meV_per_atom": 11, "magnetic_order": "none"}, "notes_on_the_results": {"notes": ["The cheapest pair that stays exchanged is Hf3–Te (5.06 Å), whose exchange takes 5.29 eV.", "The exchanged Te ends 1.6 Å from the site that it was given, so the energy is that of what the swap turns into, and not of a plain pair of antisites. The distances that shorten by 0.4 Å or more, to under 3.6 Å, are 1 Hf–Te from 3.76 to 2.75 Å, 3 Hf–Te from 4.00 to 2.86 Å, 1 Hf–Te from 3.93 to 2.95 Å, 1 Hf–Te from 5.45 to 2.97 Å, 2 Hf–Hf from 4.03 to 3.42 Å, 1 Hf–Te from 4.19 to 3.25 Å and 2 more, which may include new bonds. In all, 2 Te and 2 Hf move by 0.9 to 1.9 Å.", "A learned potential (PET-OMat) gave DFT its first guesses. It also pushed the atoms around this pair to look for other minima, and the lowest that it reached in that way led DFT to the form that counts. Also relaxed: Hf3–Te (5.29 Å), 0.58 eV higher; Hf3–Te (4.82 Å) from its first guess, 0.66 eV higher; Hf3–Te (4.82 Å) from a pushed guess, 0.74 eV higher; Hf3–Te (5.45 Å), 0.79 eV higher; Hf1–Te (4.80 Å) from a pushed guess, 1.40 eV higher; Hf1–Te (4.80 Å) from its first guess, 1.47 eV higher; Hf1–Te (5.50 Å), 1.51 eV higher; Hf2–Te (5.33 Å), 1.59 eV higher; Hf3–Te (5.06 Å) from its first guess, 1.66 eV higher; Hf2–Te (4.99 Å), 1.84 eV higher. That comparison is only on the relaxation's coarser k-points. Hf2–Te (2.87 Å), Hf3–Te (2.92 Å), Hf1–Te (2.87 Å) and Hf3–Te (2.91 Å) don't count, since on relaxing one of the two atoms goes back to its own site. But the exchange of Hf2–Te (2.87 Å) then leaves another defect, with an atom of Hf 3.3 Å from the nearest Hf site. That takes only about 1.2 eV, on the relaxation's k-points and with no further check, so the crystal may disorder more easily than its swap suggests."]}, "run_times": {"this_property": ["The learned potential PET-OMat, relaxations of a supercell with an antisite pair, 2 runs (50 atoms): 35 s (4 defect positions) and 60 s (8 defect positions) on 16 vCPUs (AMD EPYC).", "r²SCAN+rVV10 relaxation in a fixed cell, 13 runs (50 atoms, 18 k-points): from 97 s (6 steps) to 9.8 min (19 steps) on 16 vCPUs, summing to 62 min.", "r²SCAN+rVV10 relaxation in a fixed cell, 3 runs (50 atoms, 18 k-points): from 8 s (7 steps) to 16 s (18 steps) on one H100 GPU, summing to 37 s.", "r²SCAN+rVV10 single point, 2 runs (10 atoms): 25 s (90 k-points) and 5.0 min (600 k-points) on 4 vCPUs (Intel Xeon 6975P-C).", "r²SCAN+rVV10 single point (50 atoms, 120 k-points): 5.8 min on 16 vCPUs (AMD EPYC).", "Together these used 19 vCPU-hours and 37 s of an H100.", "Its runs, timed or not, include those on the perfect crystal."]}}